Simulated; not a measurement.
{"formula": "Tl3AsSe3", "space_group": "R3m", "property": "the elastic constants, and the bulk, shear and Young's moduli", "method": {"name": "small strains, starting from the crystal as relaxed in OFR2", "program": "VASP 6.6.1", "run_in": "OFR2", "as_run": ["VASP strained the relaxed crystal, in OFR2."], "in_general": "The cell is strained slightly along each independent direction, its atoms are relaxed, and the elastic constants are read from the stresses, in the ground state's own method and magnetic order. The moduli are Hill's means for a dense polycrystal at 0 K. They say how a perfect crystal gives at first, and nothing of when it yields or breaks. Our DFT code, VASP or ABINIT gives the forces and stresses, and our own scripts fit the constants to them. Outside our DFT code they also relax the atoms, and they correct VASP's stress for its cutoff."}, "notes": ["VASP strained the relaxed crystal, in OFR2."], "structure": {"cell": {"a": 9.876, "c": 7.083}, "sites": [["Tl", "9b", 0.1298, 0.8702, 0], ["As", "3a", 0, 0, 0.5916], ["Se", "9b", 0.1261, 0.8739, 0.4424]], "relaxed_in": "OFR2", "starting_structure": "a calculated one from the Materials Project"}, "values": {"bulk_modulus_in_GPa": 23, "shear_modulus_in_GPa": 6, "Young's_modulus_in_GPa": 16}, "notes_on_the_results": {"notes": ["Elastic constants in GPa (atoms relaxed under strains of about 1%, x along a and y in the plane of a and b): C₁₁ = 29.6, C₁₂ = 18.0, C₁₃ = 20.1, C₃₃ = 30.4, C₄₄ = 7.5, C₁₄ = 2.7.", "A polycrystal, by Hill's mean: bulk modulus 22.9 GPa, shear modulus 5.8 GPa, Young's modulus 16.0 GPa, Poisson's ratio 0.38."]}, "run_times": {"this_calculation": ["The learned potential PET-OMat, finite-difference Hessian to precondition DFT's relaxation, 5 runs (7 atoms): 13 to 18 s each on 4 vCPUs (AMD EPYC), summing to 82 s.", "VASP, OFR2 relaxation in a fixed cell for the elastic constants, 5 runs (7 atoms, 7×7×7 k-mesh): from 1.9 min (2 steps) to 10 min (6 steps) on 16 vCPUs, summing to 36 min.", "VASP, OFR2 single point for the elastic constants (7 atoms, 7×7×7 k-mesh): 1.7 min on 16 vCPUs (AMD EPYC).", "Together these used 10 vCPU-hours."]}}